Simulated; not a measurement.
{"formula": "PdAu14Ga", "space_group": "Amm2", "property": "relaxed structure and formation energy", "method": {"name": "r²SCAN", "program": "dft", "known_error": "On alloys and other crystals with few anions or none in our tests, it missed measured formation enthalpies by 0.05 eV per atom and volumes by 1.5% on average. Its competing phases and elements may have used any of our builds. Put on one zero, their energies agreed within 0.13 meV per atom in nine of ten, but about one magnetic run in fifty ended in another state."}, "notes": ["A learned potential took the relaxation's first steps, and DFT finished it. No distortion of lower symmetry was looked for, except any that an order of spins or orbitals brings, so the crystal may be unstable against one.", "The values with spin–orbit coupling rest on a further run, with no atom moved. All the others leave it out.", "The hull is built from a list of measured and predicted phases of these elements, in the same method. Most of those were relaxed by a learned potential and then loosely by DFT, which in a few left the potential's cell as it was.", "In our tests the cohesive energies of 22 transition metals missed by 0.4 eV per atom on average, and a compound carries its elements' errors in proportion.", "The states at the Fermi level are averaged over about 0.1 eV.", "A label such as Au1 counts that element's sites, in the structure's order.", "The formation energy is relative to fcc Pd (ferromagnetic in r²SCAN, unlike the real metal; the moments lower that metal by about 10 meV per Pd atom), fcc Au and α-Ga.", "Our list of phases has no other structure of this formula, so none was compared."], "values": {"formation_energy_eV_per_atom": -0.047, "energy_above_hull_meV_per_atom": 35, "cohesive_energy_eV_per_atom": 3.48, "band_gap_eV": 0.0, "states_at_fermi_level_per_eV_per_atom": 0.31, "unenhanced_sommerfeld_coefficient_mJ_per_K2_per_mol_of_atoms": 0.72, "density_g_per_cm3": 17.65, "volume_Å3_per_atom": 17.25, "magnetic_order": "none", "formation_energy_with_spin_orbit_eV_per_atom": -0.049, "band_gap_with_spin_orbit_eV": 0.0, "states_at_fermi_level_with_spin_orbit_per_eV_per_atom": 0.31, "dimensions_of_bonding": 3, "is_polar": true, "nearest_neighbours_Å": {"Au–Au": 2.85, "Au–Ga": 2.85, "Pd–Au": 2.86}, "neighbours": {"Pd": "10 Au at 2.86 to 2.94 Å and 2 Ga at 2.87 Å [anticuboctahedron]", "Au1, Au2 and Au6": "12 Au at 2.86 to 2.98 Å [anticuboctahedron]", "Au3": "11 Au at 2.87 to 2.95 Å and 1 Ga at 2.93 Å [cuboctahedron]", "Au4": "11 Au at 2.87 to 2.94 Å and 1 Pd at 2.94 Å [cuboctahedron]", "Au5": "8 Au at 2.86 to 2.91 Å, 2 Pd at 2.87 and 2.90 Å and 2 Ga at 2.88 and 2.89 Å [anticuboctahedron]", "Au7": "1 Ga at 2.85 Å, 10 Au at 2.85 to 2.98 Å and 1 Pd at 2.86 Å [cuboctahedron]", "Ga": "10 Au at 2.85 to 2.93 Å and 2 Pd at 2.87 Å [anticuboctahedron]"}, "lowest_mixture_of_other_formulas": [{"formula": "Au", "share_of_atoms": 0.875}, {"formula": "PdGa", "space_group": "P2_13", "share_of_atoms": 0.125, "formation_energy_eV_per_atom": -0.656, "structure_is_from": "the Materials Project"}], "energy_above_that_mixture_meV_per_atom": 35}, "structure": {"cell": {"a": 9.617, "b": 5.734, "c": 10.012}, "sites": [["Pd", "2a", 0, 0, 0], ["Au", "2b", 0.5, 0, 0.1625], ["Au", "2b", 0.5, 0, 0.6622], ["Au", "4c", 0.2479, 0, 0.3307], ["Au", "4c", 0.2498, 0, 0.8312], ["Au", "4d", 0, 0.2492, 0.252], ["Au", "4e", 0.5, 0.2491, 0.4138], ["Au", "8f", 0.2433, 0.2488, 0.5793], ["Ga", "2a", 0, 0, 0.5014]], "relaxed_in": "r²SCAN", "before_relaxation": {"source": "a calculated one from the Alexandria database", "space_group": "Amm2", "cell": {"a": 9.554, "b": 5.895, "c": 10.125}, "sites": [["Pd", "2a", 0, 0, 0], ["Au", "2b", 0.5, 0, 0.1604], ["Au", "2b", 0.5, 0, 0.6604], ["Au", "4c", 0.248, 0, 0.3301], ["Au", "4c", 0.2498, 0, 0.8307], ["Au", "4d", 0, 0.2492, 0.2521], ["Au", "4e", 0.5, 0.2485, 0.4121], ["Au", "8f", 0.2433, 0.2486, 0.5786], ["Ga", "2a", 0, 0, 0.5012]]}}, "notes_on_the_results": {"notes": ["The relaxed crystal is itself among the listed phases, one from Alexandria.", "No lower state came from starting with parallel spins."]}, "run_times": {"relaxation_and_ground_state": ["The learned potential PET-MAD, first guess at the structure, which DFT may not use (16 atoms): 10 s on 4 vCPUs (AMD EPYC).", "r²SCAN single point, 2 runs (16 atoms): 38 s (32 k-points, spin-polarised) and 39 s (120 k-points, light settings) on 4 vCPUs (Intel Xeon).", "r²SCAN single point, 3 runs (16 atoms): from 9 s (120 k-points, spin-polarised, light settings) to 1.7 min (864 k-points) on 16 vCPUs, summing to 2.1 min.", "r²SCAN relaxation, 2 runs (16 atoms): 30 s (128 k-points, 7 steps) and 2.2 min (864 k-points, 5 steps) on 16 vCPUs (Intel Xeon).", "r²SCAN single point with band energies (16 atoms, 180 k-points, bands at 148 k-points): 42 s on 16 vCPUs (Intel Xeon).", "r²SCAN single point with density of states (16 atoms, 75 k-points, 600-point k-mesh for the density of states): 35 s on 16 vCPUs (Intel Xeon).", "r²SCAN+SOC single point with density of states (16 atoms, 75 k-points, 600-point k-mesh for the density of states): 91 s on 16 vCPUs (Intel Xeon).", "Together these used 2.1 vCPU-hours."]}}